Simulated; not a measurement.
{"series": "A molecule breaks one of a surface atom's bonds (the proton's relay: none; the surface: Si(111), with one F on each top Si atom; the site: 1; the bond: to *Si (a back bond); the atom's end groups: F₂; the atom's bonds to the solid: 2; the earlier steps: 1 × F₂)", "what_changes": "the etchant", "about": "These values are gathered from the members' own records, and the series may have further members that aren't given here. A pair of members is compared in the methods that have both. The methods disagree on it if two put it in opposite orders, each by more than any stated margin, and it's otherwise too close to tell if one is within that margin. Signs are counted likewise. A percentage is null where the mean size is within the margin. Agreement between methods doesn't show that they're right.", "quantities": [{"quantity": "the reaction energy, in eV", "methods_and_checks": [{"for": ["F₂"], "about": "Plane-wave PAW DFT on slabs in the DFT code, with no zero-point terms. A learned potential proposed the structures, r²SCAN+rVV10 converged them, and any other method is a single point on those. Where 17 saddles from the same search were set against experiments, mostly for small molecules on silicon and metals, r²SCAN+rVV10's energy from the gas was off by 0.38 eV on average (70% of their mean size), and too low in 16. Against seven measured activation energies of eliminations from silanes, halodisilanes and germanes in the gas, r²SCAN+rVV10 with zero-point terms was off by 0.18 eV on average (8%), and missed our mark on the changes between like reactions (0.28 eV off, or about 100% of their mean size). On those molecules ωB97M-V (7%) and CCSD(T) (5%) met our marks. The highest step of one atom's removal didn't predict the measured activation energies of eight whole etches of Si and SiO₂, and missed our mark. Three of those, all by halogens or their atoms, had a stage for which no path to a stable product was found, and the other five were off by 0.8 eV on average (about 80%). RPBE has no dispersion term, so can put a state that dispersion binds, as it does a large adsorbed molecule, far too high. The methods' agreement is therefore also counted without it."}, {"for": ["HF"], "about": "Plane-wave PAW DFT on slabs in the DFT code, with no zero-point terms. A learned potential proposed the structures, r²SCAN+rVV10 converged them, and any other method is a single point on those. Where 17 saddles from the same search were set against experiments, mostly for small molecules on silicon and metals, r²SCAN+rVV10's energy from the gas was off by 0.38 eV on average (70% of their mean size), and too low in 16. Against seven measured activation energies of eliminations from silanes, halodisilanes and germanes in the gas, r²SCAN+rVV10 with zero-point terms was off by 0.18 eV on average (8%), and missed our mark on the changes between like reactions (0.28 eV off, or about 100% of their mean size). On those molecules ωB97M-V (7%) and CCSD(T) (5%) met our marks. The highest step of one atom's removal didn't predict the measured activation energies of eight whole etches of Si and SiO₂, and missed our mark. Three of those, all by halogens or their atoms, had a stage for which no path to a stable product was found, and the other five were off by 0.8 eV on average (about 80%). RPBE has no dispersion term, so can put a state that dispersion binds, as it does a large adsorbed molecule, far too high. The methods' agreement is therefore also counted without it. A value “on a cluster” is a hybrid's on the slab, corrected to the named method on a cluster that is cut from it, and so isn't independent of that hybrid's."}], "members": [{"member": "F₂", "note": "Its own record lists a doubt. A search for the etchant's first reaction there has a record of its own. In the surface before the step F74 lies 1.7 Å under Si46, where it may not get directly from the gas. It's to the lowest product found. In the lowest product F76 lies 2.4 Å under Si46, where it may not get directly from the gas.", "r²SCAN+rVV10": -7.6, "HSE06-D3(BJ)": -7.23, "rev-vdW-DF2": -7.11, "RPBE": -6.45, "ωB97M-V": -7.64}, {"member": "HF", "note": "Its own record lists a doubt. In the surface before the step F74 lies 1.7 Å under Si46, where it may not get directly from the gas. It's to the lowest product found, which is at another bond or site than the path. The path's own is -1.23 eV in r²SCAN+rVV10.", "r²SCAN+rVV10": -1.29, "CCSD(T) on a cluster": -1.22, "HSE06-D3(BJ)": -1.02, "rev-vdW-DF2": -1.08, "RPBE": -0.74, "ωB97M-V on a cluster": -1.23}], "agreement": {"margin": 0.03, "all methods but RPBE and CCSD(T) on a cluster and ωB97M-V on a cluster": {"on_each_member's_sign": {"agree": 2, "disagree": 0}, "on_each_pair's_order": {"agree": 1, "disagree": 0}}, "all methods": {"on_each_member's_sign": {"agree": 2, "disagree": 0}, "on_each_pair's_order": {"agree": 1, "disagree": 0}}, "HSE06-D3(BJ) against r²SCAN+rVV10": {"on_each_member's_sign": {"agree": 2, "disagree": 0}, "on_each_pair's_order": {"agree": 1, "disagree": 0}, "mean_difference": 0.32, "mean_absolute_difference_as_percent_of_the_mean_size": 7.2, "mean_absolute_difference_in_changes_between_members_as_percent_of_their_mean_size": 1.6}, "rev-vdW-DF2 against r²SCAN+rVV10": {"on_each_member's_sign": {"agree": 2, "disagree": 0}, "on_each_pair's_order": {"agree": 1, "disagree": 0}, "mean_difference": 0.35, "mean_absolute_difference_as_percent_of_the_mean_size": 7.9, "mean_absolute_difference_in_changes_between_members_as_percent_of_their_mean_size": 4.4}, "RPBE against r²SCAN+rVV10": {"on_each_member's_sign": {"agree": 2, "disagree": 0}, "on_each_pair's_order": {"agree": 1, "disagree": 0}, "mean_difference": 0.85, "mean_absolute_difference_as_percent_of_the_mean_size": 19.1, "mean_absolute_difference_in_changes_between_members_as_percent_of_their_mean_size": 9.5}}}]}